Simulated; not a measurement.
{"formula": "MnGeON", "space_group": "P4/nmm", "property": "band gap", "method": {"name": "HSE06, without phonons or spin–orbit coupling", "program": "dft", "known_error": "In our tests on 44 magnetic insulators of 3d metals, HSE06 missed the measured gap, mostly an edge of absorption, by 0.7 eV on average, and was usually too wide."}, "notes": ["HSE06 can hold up moments and open a false gap in a compound that is really a metal, as many with one d electron or a mixed valence are.", "The remaining notes are on the crystal's structure and ground state.", "r²SCAN+rVV10 can give a metal moments that are too large, or that the real one lacks, and can choose the wrong order."], "caution": "The crystal's structure or ground state is in some doubt; see the notes after the results.", "values": {"band_gap_eV": 0.89, "gap_type": "direct", "valence_top_at": "Z", "conduction_bottom_at": "Z", "least_direct_gap_eV": 0.89}, "structure": {"origin_choice": 2, "cell": {"a": 3.658, "c": 8.146}, "sites": [["Mn", "2a", 0.75, 0.25, 0], ["Ge", "2c", 0.25, 0.25, 0.3772], ["O", "2b", 0.75, 0.25, 0.5], ["N", "2c", 0.25, 0.25, 0.9292]], "relaxed_in": "r²SCAN+rVV10", "starting_structure": "a calculated one from the Open Quantum Materials Database"}, "ground_state": {"method": "r²SCAN+rVV10", "program": "dft", "energy_above_hull_meV_per_atom": 349, "band_gap_eV": 0.0, "magnetic_order": "antiferromagnetic"}, "notes_on_the_results": {"notes": ["The valence bands are as high at Γ, to within 0.01 eV.", "The structure was relaxed as a metal's, since r²SCAN+rVV10 leaves it no gap.", "The remaining notes are on the crystal's structure and ground state.", "Another structure of this formula, one from OQMD in space group Pmc2_1, lies 8 meV per atom below the crystal.", "The ground state's bands, in r²SCAN+rVV10, touch or overlap only slightly, and that functional can close a real gap."]}, "run_times": {"this_property": ["HSE06 single point with band energies, 8 runs (8 atoms, 128 k-points, spin-polarised): from 37 s (bands at 2 k-points) to 61 s (bands at 6 k-points) on 16 vCPUs (AMD EPYC), summing to 6.8 min.", "PBEsol+U single point (8 atoms, 32 k-points, spin-polarised): 8 s on 4 vCPUs (AMD EPYC).", "PBEsol+U search for the lowest filling of the orbitals (8 atoms, 32 k-points, spin-polarised, light settings): 17 s on 4 vCPUs (AMD EPYC).", "PBEsol+U single point (8 atoms, 32 k-points, spin-polarised): 6 s on 4 vCPUs (AMD EPYC).", "HSE06 single point with band energies (8 atoms, 128 k-points, bands at 2 k-points, spin-polarised): 73 s on 16 vCPUs (AMD EPYC).", "Together these used 2.2 vCPU-hours."]}}